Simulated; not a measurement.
{"formula": "SiO2", "space_group": "P4_32_12", "property": "quasiparticle band gap", "method": {"name": "G₀W₀ from r²SCAN, without phonons or spin–orbit coupling", "program": "dft", "known_error": "In our tests on 11 crystals to which it gave over 7 eV, G₀W₀ from r²SCAN missed the measured band gap by 0.45 eV on average and by up to 0.9, and was too wide in all five oxides and too narrow in three of four fluorides."}, "notes": ["Excitons absorb light below this gap: by some tens of meV in a covalent semiconductor, by up to several tenths of an eV in an oxide, and by 1 to 4 eV where molecular ions or separate groups, such as NO₂⁻ or VO₄³⁻, hold them.", "The DFT code gives the quasiparticle levels, and our own scripts extrapolate them in plane waves and k-points and interpolate them onto a denser mesh of k-points.", "The remaining notes are on the crystal's structure and ground state.", "A real form can lie above another if it is made at high pressure or temperature. DFT can also misrank two forms, as r²SCAN puts rutile above anatase, and hcp Co above bcc."], "caution": "Some of these results are doubtful; see the notes after them.", "structure": {"cell": {"a": 7.527, "c": 8.645}, "sites": [["Si", "4a", 0.085, 0.085, 0], ["Si", "8b", 0.1194, 0.6749, 0.999], ["O", "8b", 0.0576, 0.3753, 0.404], ["O", "8b", 0.1191, 0.8836, 0.4521], ["O", "8b", 0.1359, 0.2057, 0.1469]], "relaxed_in": "r²SCAN", "starting_structure": "a measured one from the Crystallography Open Database"}, "values": {"band_gap_eV": 9.55, "gap_type": "indirect, but nearly direct", "valence_top_at": "X", "conduction_bottom_at": "Γ", "least_direct_gap_eV": 9.6, "least_direct_gap_at": "Γ", "numerical_error_eV": 0.11, "quasiparticle_weight_at_valence_top": 0.82, "quasiparticle_weight_at_conduction_bottom": 0.88, "gap_between_the_same_states_in_r²SCAN_eV": 6.36, "gap_between_the_same_states_with_bare_exchange_eV": 15.9}, "measured": ["Measured on SiO2 (quartz, P3121): band gap 9.0 eV (approximate).", "Measured on SiO2 (α-quartz, P3121): band gap 8.9 eV.", "Measured on SiO2 (P42/mnm): optical gap 8.75 eV (single crystal, 290 K, optical absorption threshold)."], "ground_state": {"method": "r²SCAN", "program": "dft", "energy_above_hull_meV_per_atom": 11, "band_gap_eV": 6.36, "magnetic_order": "none"}, "notes_on_the_results": {"notes": ["Other k-points, in another valley or along a flat band, lie so near an edge in energy that whether the gap is direct is too close to tell.", "On 16 k-points, with the screening and the empty bands cut off at 100 eV, G₀W₀'s gap is an unconverged 8.84 eV. Extrapolating the mesh, from 4 and 16 points, changes that by −0.01 eV. Extrapolating the basis, by runs with harder PAW files and cutoffs of up to 260 eV on a coarser mesh, and by a remainder that is fitted to higher cutoffs in small cells, changes it by +0.72 eV. The numerical error is about ±0.11 eV, mostly from the basis.", "The remaining notes are on the crystal's structure and ground state.", "The crystal lies 11 meV per atom above another structure of this formula, a measured one (COD 9005017) in space group P3_221."]}, "run_times": {"this_property": ["G₀W₀@r²SCAN quasiparticle energies with their ground state, 3 runs (36 atoms): from 1.7 min (1 k-point, 1,208 bands, 100 eV screening cutoff) to 7.9 min (1 k-point, 1,292 bands, 105 eV screening cutoff) on 4 vCPUs, summing to 14 min.", "G₀W₀@r²SCAN quasiparticle energies with their ground state, 2 runs (36 atoms): 89 s (1 k-point, 2,453 bands, 165 eV screening cutoff) and 18 min (16 k-points, 1,208 bands, 100 eV screening cutoff) on 16 vCPUs.", "G₀W₀@r²SCAN quasiparticle energies with their ground state (36 atoms, 1 k-point, 4,758 bands, 260 eV screening cutoff): 3.1 min on 60 vCPUs (AMD EPYC).", "r²SCAN single point with band energies (36 atoms, 3×3×3 k-mesh, bands at 1 k-point): 24 s on 4 vCPUs (Intel Xeon).", "Together these used 9.2 vCPU-hours."]}}